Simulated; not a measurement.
{"formula": "K2BaTa2O7", "space_group": "I4/mmm", "property": "relaxed structure and formation energy", "method": {"name": "r²SCAN", "program": "dft", "known_error": "On oxides and halides in our tests, it missed measured formation enthalpies by 0.07 eV per atom and volumes by 1% on average. Its competing phases and elements may have used any of our builds. Put on one zero, their energies agreed within 0.13 meV per atom in nine of ten, but about one magnetic run in fifty ended in another state."}, "notes": ["A learned potential took the relaxation's first steps, and DFT finished it. No distortion of lower symmetry was looked for, except any that an order of spins or orbitals brings, so the crystal may be unstable against one.", "The values with spin–orbit coupling rest on a further run, with no atom moved. All the others leave it out.", "The hull is built from a list of measured and predicted phases of these elements, in the same method. Most of those were relaxed by a learned potential and then loosely by DFT, which in a few left the potential's cell as it was.", "In our tests the cohesive energies of 22 transition metals missed by 0.4 eV per atom on average, and a compound carries its elements' errors in proportion.", "A label such as O1 counts that element's sites, in the structure's order.", "The formation energy is relative to bcc K, bcc Ba, bcc Ta and O₂ molecules.", "Our list of phases has no other structure of this formula, so none was compared.", "The gap in r²SCAN is typically 20 to 30% too narrow, by our tests."], "values": {"formation_energy_eV_per_atom": -2.992, "energy_above_hull_meV_per_atom": 0, "cohesive_energy_eV_per_atom": 6.29, "band_gap_eV": 2.58, "gap_is_direct": false, "least_direct_gap_eV": 2.93, "density_g_per_cm3": 6.48, "volume_Å3_per_atom": 14.73, "magnetic_order": "none", "formation_energy_with_spin_orbit_eV_per_atom": -2.989, "band_gap_with_spin_orbit_eV": 2.57, "least_direct_gap_with_spin_orbit_eV": 2.86, "dimensions_of_bonding": 3, "is_polar": false, "nearest_neighbours_Å": {"Ta–O": 1.84, "K–O": 2.72, "Ba–O": 2.84}, "neighbours": {"K": "9 O (1 at 2.72, 4 at 2.85 and 4 at 3.00 Å)", "Ba": "12 O at 2.84 Å [BaO₁₂ cuboctahedron]", "Ta": "6 O (1 at 1.84, 4 at 2.01 and 1 at 2.17 Å) [TaO₆ octahedron, uneven bonds, angles 85 to 95°]", "O1": "2 Ta at 2.17 Å (180° apart) and 4 Ba at 2.84 Å", "O2": "1 Ta at 1.84 Å and 5 K (1 at 2.72 and 4 at 2.85 Å)", "O3": "2 Ta at 2.01 Å (171° apart), 2 Ba at 2.84 Å and 2 K at 3.00 Å"}, "shortest_distances_of_other_pairs_Å": {"K–Ta": 3.51, "Ba–Ta": 3.57, "K–K": 3.78}, "lowest_mixture_of_other_formulas": [{"formula": "KBaTaO4", "space_group": "I4mm", "share_of_atoms": 0.583, "formation_energy_eV_per_atom": -2.98, "structure_is_from": "Alexandria"}, {"formula": "KTaO3", "space_group": "Pm-3m", "share_of_atoms": 0.417, "formation_energy_eV_per_atom": -2.928, "structure_is_from": "the Materials Project"}], "energy_above_that_mixture_meV_per_atom": -33}, "structure": {"cell": {"a": 4.011, "c": 21.963}, "sites": [["K", "4e", 0, 0, 0.1932], ["Ba", "2a", 0, 0, 0], ["Ta", "4e", 0, 0, 0.401], ["O", "2b", 0, 0, 0.5], ["O", "4e", 0, 0, 0.3171], ["O", "8g", 0, 0.5, 0.0916]], "relaxed_in": "r²SCAN", "before_relaxation": {"source": "a calculated one, made by putting other elements into a structure from the Materials Project or the Crystallography Open Database and relaxing it with the learned potential PET-OMat", "space_group": "I4/mmm", "cell": {"a": 4.047, "c": 22.346}, "sites": [["K", "4e", 0, 0, 0.1931], ["Ba", "2a", 0, 0, 0], ["Ta", "4e", 0, 0, 0.4016], ["O", "2b", 0, 0, 0.5], ["O", "4e", 0, 0, 0.3183], ["O", "8g", 0, 0.5, 0.0912]]}}, "notes_on_the_results": {"notes": ["Through its 12 O, Ba shares faces with 4 Ba and 8 Ta, and corners with 4 Ba. Through its 6 O, Ta shares faces with 4 Ba, and corners with 5 Ta (Ta–O–Ta 171 to 180°). That count leaves out K.", "The relaxed crystal is itself among the listed phases, one from OQMD.", "No moments survive from a start with parallel spins.", "The band gap is indirect, from the zone-boundary point k = (0.5, 0.5, 0) to Γ. The least direct gap lies at Γ. Here k is in the reciprocal axes of the conventional cell."]}, "run_times": {"relaxation_and_ground_state": ["r²SCAN single point, 3 runs (12 atoms): from 5 s (243 k-points) to 17 s (49 k-points, spin-polarised) on 4 vCPUs, summing to 33 s.", "r²SCAN relaxation (12 atoms, 49 k-points, 5 steps): 7 s on 4 vCPUs (AMD EPYC 9R45).", "r²SCAN single point with band energies, 3 runs (12 atoms, 64 k-points): from 6 s (bands at 14 k-points) to 8 s (bands at 52 k-points) on 4 vCPUs, summing to 21 s.", "r²SCAN+SOC single point with band energies (12 atoms, 49 k-points, bands at 9 k-points): 12 s on 4 vCPUs (Intel Xeon 6975P-C).", "Together these used 4.9 vCPU-minutes."]}}